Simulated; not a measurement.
{"formula": "SrCa3Te4", "space_group": "Cmmm", "property": "point defect", "of": {"defect": "Sr on Ca's site", "site": ["Ca", "4f", 0.25, 0.25, 0.5]}, "method": {"name": "r²SCAN+rVV10 supercell at one k-point, searched from several starting structures in PBEsol, corrected for its size, and set against HSE06's band edges", "program": "VASP 6.6.1, with our DFT code for the band edges and the permittivity, and pydefect 0.10.1 for the correction"}, "notes": ["An electron that might trap itself beside it wasn't sought. Only the nearest neighbours are listed, so longer bonds may be left out.", "The remaining notes are on the crystal's structure and ground state.", "The gap in r²SCAN+rVV10 is typically 20 to 30% too narrow, by our tests.", "With spin–orbit coupling a gap in r²SCAN+rVV10 is usually too narrow, so it needn't be nearer the real one than the gap without."], "values": {"host_band_gap_eV": 2.31, "stable_charges": [0], "transition_levels": [], "formation_energy_with_fermi_level_at_valence_band_top_eV": {"0": 0.03}, "formation_energy_with_fermi_level_in_mid_gap_eV": 0.03, "growth_for_these_energies": {"favours_the_defect": "most", "chemical_potentials_from_elements_at_0_K_eV": {"Sr": -0.23, "Ca": 0.0}, "in_equilibrium_with": ["the phases into which the crystal would decompose, in its place", "solid CaTe from the Materials Project", "solid SrTe from the Materials Project"]}}, "structure": {"cell": {"a": 9.095, "b": 12.858, "c": 4.545}, "sites": [["Sr", "2a", 0, 0, 0], ["Ca", "2b", 0.5, 0, 0], ["Ca", "4f", 0.25, 0.25, 0.5], ["Te", "4h", 0.2586, 0, 0.5], ["Te", "4i", 0, 0.2543, 0]], "relaxed_in": "r²SCAN+rVV10", "starting_structure": "a calculated one from the Alexandria database"}, "ground_state": {"method": "r²SCAN+rVV10", "program": "our DFT code", "energy_above_hull_meV_per_atom": 9, "magnetic_order": "none"}, "notes_on_the_results": {"notes": ["Charges from +2 to −2 were calculated, in a supercell of 48 atoms whose images lie 12.0 Å apart. There, at one mean-value k-point, away from Γ, VASP relaxed 15 defect structures with PBEsol, and then, with r²SCAN+rVV10, the best at each charge that the defect held. A relaxation stops, often at its first step in the second functional, once it is predicted to gain under 4 meV more in the first or 8 meV in the second, and that gain is counted. One that runs out of steps may have up to 50 meV left. The size correction (after Kumagai and Oba) uses a static permittivity of 11.2. Of two sites it is on the one that is lowest at a charge of 0, by 0.14 eV in PBEsol. Its other charges were started only there, and on another site its levels may differ.", "Aligned by the mean electrostatic potential, HSE06's valence-band top lies 0.24 eV below r²SCAN+rVV10's, and its conduction-band bottom 0.16 eV above r²SCAN+rVV10's, whose gap is 1.91 eV with the supercell's settings. These values leave out spin–orbit coupling, which narrows the ground state's gap by 0.27 eV. Unless it is said below, a deep level stays put while those edges move, so its depth changes by that edge's shift.", "The defect is neutral at every Fermi level, with no level in the gap.", "At a charge of 0, it has 6 Te at 3.28 Å, where Ca had 6 Te at 3.22 Å.", "These energies put the crystal 9 meV per atom above its competing phases of other formulas, which is within the functional's error, so it is taken as level with them, which narrows the chemical potentials' range or fixes them."], "on_the_method": {"known_error": "This sort of defect wasn't checked systematically, but donors' levels deeper than 0.1 eV were 0.4 eV from measured ones on average, and anion vacancies' 0.6 eV; formation energies were 0.5 eV off for Schottky and Frenkel pairs, nearly all in halides, and a like calculation of neutral oxygen vacancies was 0.8 eV off."}}, "run_times": {"this_property": ["Our DFT code, r²SCAN single point, 2 runs (8 atoms): 9 s (32 k-points) and 18 s (128 k-points) on 4 vCPUs (AMD EPYC).", "Our DFT code, r²SCAN single point with band energies, 2 runs (8 atoms, 32 k-points): 10 s (bands at 15 k-points) and 16 s (bands at 63 k-points) on 4 vCPUs (AMD EPYC).", "Our DFT code, HSE06 single point with band energies (8 atoms, 45 k-points, bands at 1 k-point): 47 s on 16 vCPUs (Intel Xeon).", "Our DFT code, r²SCAN single point with band energies (8 atoms, 105 k-points, bands at 4 k-points): 10 s on 4 vCPUs (Intel Xeon).", "Our DFT code, r²SCAN DFPT Γ-point phonons, permittivity and Born charges with their ground state (8 atoms, 54 k-points, further k-points of its own for the field's response): 1.9 min on 16 vCPUs (Intel Xeon).", "pydefect, finite-size charge corrections, 14 runs: 2 to 3 s each on 4 vCPUs, summing to 30 s.", "Its runs, timed or not, include those on the perfect crystal, and any on an element, but not those behind its hull of competing phases."]}}